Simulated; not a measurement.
{"formula": "Ag2MoTe4O12", "space_group": "C2/c", "property": "band gap", "method": {"name": "HSE06, without phonons or spin–orbit coupling, but for the values that name the coupling", "program": "dft", "known_error": "In our tests on 25 oxides of early transition metals to which it gave 2 to 4 eV, HSE06 missed the measured gap, mostly an edge of absorption, by 0.4 eV on average, and was usually too wide."}, "notes": ["HSE06's band edges were sought on its k-mesh, at points where the ground state's bands lie at or near their edges, and where its own levels pointed to a narrower gap. So a place that symmetry doesn't fix is usually taken from those bands, and is only rough.", "The change that spin–orbit coupling makes to the gap is from HSE06 made self-consistent with it.", "Coordinates of k are in the reciprocal axes of the conventional cell."], "values": {"band_gap_eV": 3.36, "gap_type": "indirect, but nearly direct", "valence_top_at": "near k = (1, 0.4, 0)", "conduction_bottom_at": "Γ", "least_direct_gap_eV": 3.37, "least_direct_gap_at": "near k = (1, 0.36, 0)", "band_gap_with_spin_orbit_eV": 3.31, "least_direct_gap_with_spin_orbit_eV": 3.33}, "structure": {"cell": {"a": 17.642, "b": 5.764, "c": 11.513, "beta": 104.94}, "sites": [["Ag", "8f", 0.2135, 0.2253, 0.2672], ["Mo", "4e", 0, 0.3362, 0.25], ["Te", "8f", 0.0923, 0.2201, 0.5942], ["Te", "8f", 0.1552, 0.3248, 0.9305], ["O", "8f", 0.0107, 0.3746, 0.6336], ["O", "8f", 0.0214, 0.148, 0.1448], ["O", "8f", 0.1086, 0.4016, 0.3338], ["O", "8f", 0.1559, 0.157, 0.7496], ["O", "8f", 0.156, 0.4916, 0.5815], ["O", "8f", 0.2454, 0.0704, 0.0734]], "relaxed_in": "r²SCAN", "starting_structure": "a measured one from the Crystallography Open Database"}, "ground_state": {"method": "r²SCAN", "program": "dft", "energy_above_hull_meV_per_atom": 0, "band_gap_eV": 2.36, "band_gap_with_spin_orbit_eV": 2.28, "magnetic_order": "none"}, "run_times": {"this_property": ["HSE06 single point with band energies (38 atoms, 25 k-points, bands at 7 k-points): 55 s on 32 vCPUs (AMD EPYC).", "HSE06 single point with band energies (38 atoms, 9 k-points, bands at 3 k-points): 68 s on 16 vCPUs (AMD EPYC).", "HSE06+SOC single point with band energies (38 atoms, 9 k-points, bands at 3 k-points): 13 min on 8 vCPUs (AMD EPYC).", "Together these used 2.5 vCPU-hours."]}}